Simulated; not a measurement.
{"formula": "CuInS2", "space_group": "Pna2_1", "property": "surface energy and band edges", "of": {"face": "(1 1 0)", "terminations": ["CuS, with CuS at 0.42 Å beneath it as cut", "S, with Cu at 0.13 Å beneath it as cut"]}, "method": {"name": "r²SCAN on a slab", "program": "dft"}, "notes": ["The cut breaks 6.0 Cu–S (2.31 to 2.32 Å) and 3.0 In–S (2.48 to 2.49 Å) bonds per nm², for the two new faces together.", "The slab's two sides differ, so its energy and stress are their means, and any pair of numbers is in the order of the terminations.", "The slab is bare and stoichiometric. A learned potential (PET-OMat) chose its cut.", "The remaining notes are on the crystal's structure and ground state.", "r²SCAN puts Cu's and Ag's filled d levels too high, so such a compound's gap is typically 0.6 to 1.1 eV too narrow, and can close."], "caution": "Some of these results are doubtful; see the notes after them.", "structure": {"cell": {"a": 6.769, "b": 7.797, "c": 6.432}, "sites": [["Cu", "4a", 0.0839, 0.1255, 0], ["In", "4a", 0.0869, 0.624, 0.002], ["S", "4a", 0.0714, 0.1117, 0.6425], ["S", "4a", 0.0925, 0.6389, 0.6143]], "relaxed_in": "r²SCAN", "starting_structure": "a calculated one from the Open Quantum Materials Database", "slab": {"atoms": 48, "thickness_A": 15.3, "surface_cell": {"a": 6.43, "b": 10.33, "gamma": 90.0}}}, "values": {"mean_surface_energy_J_per_m2": null, "ionisation_energy_eV": null, "electron_affinity_eV": null}, "ground_state": {"method": "r²SCAN", "program": "dft", "energy_above_hull_meV_per_atom": 0, "magnetic_order": "none"}, "notes_on_the_results": {"notes": ["As cut, the slab seems to have an electric field inside, from a polar cut or from charge that passes between its sides, and it wasn't relaxed. Another termination of this face needn't have one. Such a field tilts a slab's levels, and makes its energy depend on its thickness. So its figures are unreliable, and none is given as a value."], "on_the_method": {"known_error": "None applies, since it gives no value."}}, "run_times": {"this_property": ["The learned potential PET-OMat, first guess at the structure, which DFT may not use (16 atoms): 9 s on 4 vCPUs (AMD EPYC).", "The learned potential PET-OMat, screening and relaxations of candidate slabs, 3 runs (at most 128 atoms): from 69 s (1 face) to 8.8 min (13 faces) on 16 vCPUs (AMD EPYC), summing to 12 min.", "r²SCAN relaxation in a fixed cell, 8 runs (cell with vacuum): from 26 s (32 atoms, 12 k-points, 4 steps) to 53 s (48 atoms, 12 k-points, 5 steps) on 16 vCPUs (AMD EPYC), summing to 5.2 min.", "r²SCAN single point, 15 runs: from 24 s (32 atoms, 70 k-points) to 6.9 min (96 atoms, 27 k-points, cell with vacuum) on 16 vCPUs (AMD EPYC), summing to 20 min.", "r²SCAN single point, 7 runs: from 16 s (16 atoms, 5×5×5 k-mesh) to 39 s (32 atoms, 6 k-points, cell with vacuum) on 4 vCPUs (AMD EPYC), summing to 2.6 min.", "r²SCAN single point with band energies, 4 runs (48 atoms, cell with vacuum): from 64 s (25 k-points, bands at 20 k-points) to 70 s (25 k-points, bands at 16 k-points) on 16 vCPUs (AMD EPYC), summing to 4.5 min.", "r²SCAN single point with band energies (16 atoms, 54 k-points, bands at 1 k-point): 12 s on 4 vCPUs (AMD EPYC).", "HSE06 single point, 5 runs: from 27 s (16 atoms, 54 k-points) to 95 s (32 atoms, 9 k-points, cell with vacuum) on 16 vCPUs (AMD EPYC), summing to 6.1 min.", "Together these used 13 vCPU-hours.", "These runs were for 6 cuts of its faces together."]}}